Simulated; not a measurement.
{"formula": "C7H7BrO2", "space_group": "P2_1", "property": "effective masses", "method": {"name": "r²SCAN+rVV10 without spin–orbit coupling or phonons, as the bare bands' conductivity masses, averaged over each edge's carriers at 300 K", "program": "The DFT code and BoltzTraP2 26.3.1"}, "notes": ["A carrier's mass is the harmonic mean over directions.", "The distance to the next band is the least at one k-point, among the states within 0.1 eV of the edge.", "Values are capped at 50 mₑ. A heavier mass is only rough, and the interpolation's noise can make it far too light.", "Coordinates of k are in the reciprocal axes of the conventional cell.", "The remaining notes are on the crystal's structure and ground state.", "In a crystal of molecules, the gap in r²SCAN+rVV10 was typically 35 to 45% narrower than by G₀W₀ in our tests."], "structure": {"cell": {"a": 7.156, "b": 5.223, "c": 9.276, "beta": 92.73}, "sites": [["C", "2a", 0.0367, 0, 0.3154], ["C", "2a", 0.0523, 0.7625, 0.7104], ["C", "2a", 0.0913, 0.8227, 0.8662], ["C", "2a", 0.215, 0.6455, 0.6296], ["C", "2a", 0.2359, 0.7188, 0.9409], ["C", "2a", 0.3711, 0.5427, 0.8727], ["C", "2a", 0.3962, 0.6056, 0.7151], ["H", "2a", -0.006, 0.9485, 0.9176], ["H", "2a", 0.0252, 0.4138, 0.3468], ["H", "2a", 0.2341, 0.7196, 0.5218], ["H", "2a", 0.2571, 0.7604, 0.055], ["H", "2a", 0.3204, 0.3437, 0.8762], ["H", "2a", 0.4834, 0.4657, 0.6633], ["H", "2a", 0.5064, 0.5432, 0.9321], ["O", "2a", 0.11, 0.3978, 0.6165], ["O", "2a", 0.1785, 0.8908, 0.2898], ["Br", "2a", 0.4619, 0.4287, 0.3013]], "relaxed_in": "r²SCAN+rVV10", "starting_structure": "a measured one from the Crystallography Open Database"}, "values": {"electron_mass_mₑ": 5.2, "electron_masses_by_direction_mₑ": {"along b": 2.9, "along a": 6.1, "normal to the ab plane": 16}, "electron_density_of_states_mass_mₑ": 7.3, "effective_density_of_conduction_states_at_300_K_per_cm3": 5e+20, "conduction_bottom_at": "near k = (0.5, 0.44, −0.5)", "distance_to_the_next_conduction_band_eV": 0.0, "hole_mass_mₑ": 9.7, "hole_masses_by_direction_mₑ": {"along a": 4.3, "along b": 15, "normal to the ab plane": "over 50"}, "hole_density_of_states_mass_mₑ": 9.2, "effective_density_of_valence_states_at_300_K_per_cm3": 7e+20, "valence_top_at": "zone-boundary point k = (0, 0, 0.5)", "distance_to_the_next_valence_band_eV": 0.0}, "ground_state": {"method": "r²SCAN+rVV10", "program": "dft", "energy_above_hull_meV_per_atom": 265, "magnetic_order": "none"}, "notes_on_the_results": {"notes": ["Holes, whose edge lies at the zone-boundary point k = (0, 0, 0.5): 4.32 mₑ along a, 14.7 along b and 91 normal to the ab plane, with a harmonic mean of 9.66. Their density-of-states mass, with all bands and valleys, is 9.23 mₑ. At the edge's own wavevector, the next band lies 0.29 eV lower. Among the states within 0.1 eV of the edge, that vertical distance falls to zero."], "on_the_method": {"known_error": "We have no test on crystals of molecules or on bands as narrow as its electrons' and holes', whose masses depend strongly on the functional, and whose real carriers often hop as small polarons."}}, "run_times": {"this_property": ["r²SCAN+rVV10 single point with band energies, 6 runs (34 atoms, 32 k-points): from 11 s (bands at 1 k-point) to 82 s (bands at 320 k-points) on 16 vCPUs, summing to 3.3 min.", "BoltzTraP2, band interpolation and Boltzmann transport (34 atoms, 6 bands, 488 irreducible k-points): 6 s on 4 vCPUs (AMD EPYC).", "Together these used 53 vCPU-minutes."]}}